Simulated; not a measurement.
{"formula": "BaCo2In3", "space_group": "Cmcm", "property": "electric field gradients and quadrupole couplings", "method": {"name": "r²SCAN", "program": "dft", "known_error": "In our tests on 74 crystals, none a known magnet or with a U, 83 quadrupole couplings lay typically 10% from the measured ones, but small ones can be far off, and in four salts with nearly degenerate d orbitals Fe's Mössbauer splittings were mostly 1.6 to 3 times too large."}, "notes": ["The gradients are for atoms at rest. Vzz is the tensor's principal value of largest size. A coupling is the size of eQVzz/h, for the isotope's tabulated quadrupole moment Q (Stone, IAEA, INDC(NDS)-0833, 2021). A site's number counts its element's sites in the structure's order.", "Spin–orbit coupling is left out, which can move the gradients at and beside In. In our tests it moved some heavy elements' by next to nothing, and Bi's in Bi₂Se₃ by over half.", "The gradients are those of the magnetic state, whose order, uneven filling of the orbitals or slight distortion can give a site a gradient or an asymmetry that the structure's symmetry forbids. Where it makes a site's atoms differ, the largest is given. An NQR line leaves out the hyperfine field of that order, which would split it.", "The remaining notes are on the crystal's structure and ground state.", "r²SCAN puts the magnetic metals Cr, Fe and Co too low in energy beside many of their compounds, so one that has been made can seem unstable, most of all where that element is among its competing phases.", "r²SCAN can give a metal moments that are too large, or that the real one lacks, and can choose the wrong order."], "caution": "Some of these results are doubtful; see the notes after them.", "values": {"sites": {"Ba": {"Vzz_1e21_V_per_m2": -9.83, "asymmetry": 0.04, "isotope": "137Ba", "quadrupole_coupling_size_MHz": 56.1, "highest_NQR_line_MHz": 28.1}, "Co": {"Vzz_1e21_V_per_m2": -1.36, "asymmetry": 0.62, "isotope": "59Co", "quadrupole_coupling_size_MHz": 13.8, "highest_NQR_line_MHz": 2.84}, "In1": {"Vzz_1e21_V_per_m2": -9.49, "asymmetry": 0.55, "Vzz_axis": "along a", "isotope": "115In", "quadrupole_coupling_size_MHz": 177, "highest_NQR_line_MHz": 28.8}, "In2": {"Vzz_1e21_V_per_m2": -14.0, "asymmetry": 0.45, "Vzz_axis": "at 38° to its shortest bond (to Co)", "isotope": "115In", "quadrupole_coupling_size_MHz": 261, "highest_NQR_line_MHz": 42.7}}}, "structure": {"cell": {"a": 11.282, "b": 8.944, "c": 5.42}, "sites": [["Ba", "4c", 0, 0.1511, 0.25], ["Co", "8e", 0.2941, 0, 0], ["In", "4c", 0, 0.5599, 0.25], ["In", "8g", 0.1964, 0.7781, 0.25]], "relaxed_in": "r²SCAN", "starting_structure": "a guess, made by putting other elements into a known structure and scaling its cell"}, "ground_state": {"method": "r²SCAN", "program": "dft", "energy_above_hull_meV_per_atom": 233, "magnetic_order": "antiferromagnetic"}, "notes_on_the_results": {"notes": ["By Löwdin's projections, In1's p orbital along the axis of Vzz holds 0.88 electrons, and the two across it 0.73 each on average; In2's p orbital along the axis of Vzz holds 0.95 electrons, and the two across it 0.71 each on average. These counts move charge from anions to cations, so they compare only between sites with like neighbours, and to about 0.03 electron. In our tests such counts followed large changes of a gradient, but not always those of about 10%.", "At Ba and Co, a coarser mesh of k-points may change the gradient by up to a quarter, or by 0.04 × 10²¹ V/m² where it is small."]}, "run_times": {"this_property": ["r²SCAN single point with electric field gradients, 2 runs (24 atoms, spin-polarised): 73 s (168 k-points) and 2.1 min (320 k-points) on 16 vCPUs.", "r²SCAN single point (24 atoms, 168 k-points, spin-polarised): 94 s on 16 vCPUs (AMD EPYC).", "Together these used 79 vCPU-minutes."]}}